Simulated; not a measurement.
{"formula": "Ba3Mg2P4", "space_group": "C2/m", "property": "electric field gradients and quadrupole couplings", "method": {"name": "r²SCAN+rVV10", "program": "dft", "known_error": "In our tests on 74 crystals, 83 quadrupole couplings of various elements lay typically 10% from the measured ones, and within 25% four times in five, though small ones can be far off."}, "notes": ["The gradients are for atoms at rest. Vzz is the tensor's principal value of largest size. A coupling is the size of eQVzz/h, for the isotope's tabulated quadrupole moment Q (Stone, IAEA, INDC(NDS)-0833, 2021). A site's number counts its element's sites in the structure's order."], "caution": "Some of these results are doubtful; see the notes after them.", "values": {"sites": {"Ba1": {"Vzz_1e21_V_per_m2": -11.4, "asymmetry": 0.63, "isotope": "137Ba", "quadrupole_coupling_size_MHz": 65.0, "highest_NQR_line_MHz": 34.6}, "Ba2": {"Vzz_1e21_V_per_m2": 4.55, "asymmetry": 0.56, "isotope": "137Ba", "quadrupole_coupling_size_MHz": 25.9, "highest_NQR_line_MHz": 13.6}, "Mg": {"Vzz_1e21_V_per_m2": -0.9, "asymmetry": 0.89, "Vzz_axis": "along b", "isotope": "25Mg", "quadrupole_coupling_size_MHz": 4.33, "highest_NQR_line_MHz": 1.17}, "P1": {"Vzz_1e21_V_per_m2": -1.34, "asymmetry": 0.69}, "P2": {"Vzz_1e21_V_per_m2": 11.0, "asymmetry": 0.35}}}, "structure": {"cell": {"a": 16.784, "b": 4.464, "c": 7.071, "beta": 112.52}, "sites": [["Ba", "2a", 0, 0, 0], ["Ba", "4i", 0.1402, 0, 0.562], ["Mg", "4i", 0.3243, 0, 0.0272], ["P", "4i", 0.2063, 0, 0.175], ["P", "4i", 0.4862, 0, 0.3309]], "relaxed_in": "r²SCAN+rVV10", "starting_structure": "a calculated one from the Open Quantum Materials Database"}, "ground_state": {"method": "r²SCAN+rVV10", "program": "dft", "energy_above_hull_meV_per_atom": 7, "magnetic_order": "none"}, "notes_on_the_results": {"notes": ["At Ba1, Ba2, P1 and P2, a coarser mesh of k-points may change the gradient by up to a quarter, or by 0.04 × 10²¹ V/m² where it is small.", "Where the asymmetry is near 1, Vzz's sign and axis say little.", "The remaining notes are on the crystal's structure and ground state.", "The ground state's bands, in r²SCAN+rVV10, touch or overlap only slightly, and that functional can close a real gap."]}, "run_times": {"this_property": ["r²SCAN+rVV10 single point with electric field gradients, 2 runs (9 atoms): 13 s (800 k-points) and 30 s (1,728 k-points) on 16 vCPUs (AMD EPYC)."]}}